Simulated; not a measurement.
{"series": "Ru(cyclo[C(CHCH3)CHCHCHCHCH])(chd)* → Ru(chd)* + cyclo[C(CHCH3)CHCHCHCHCH]* (chd is 1,3-cyclohexadiene, C6H8), on the clean faces of conductors", "what_changes": "the face", "about": "These values are gathered from the members' own records, and the series may have further members that aren't given here. A pair of members is compared in the methods that have both. The methods disagree on it if two put it in opposite orders, each by more than any stated margin, and it's otherwise too close to tell if one is within that margin. Signs are counted likewise. A percentage is null where the mean size is within the margin. Agreement between methods doesn't show that they're right.", "quantities": [{"quantity": "the reaction's energy, in eV", "methods_and_checks": ["Plane-wave PAW DFT. rev-vdW-DF2 made the structures and vibrations, from starts that learned potentials proposed, and r²SCAN+rVV10, optB88-vdW and RPBE are single points on those structures. optB88-vdW is close kin to rev-vdW-DF2, so their agreement shows little, and RPBE has no dispersion, so it binds large fragments too weakly. A star marks what is adsorbed. Each fragment is alone in its cell on a clean face, where a film that grows is crowded and rough. Energies are electronic, with no zero-point energy unless they say so. Against 9 binding energies of H, O and small molecules on Ru, Rh and Ir, derived from measurements, the mean absolute error was 0.33 eV (29% of the mean size) in rev-vdW-DF2, 0.49 (43%) in r²SCAN+rVV10, 0.33 (29%) in optB88-vdW and 0.29 (25%) in RPBE. In rev-vdW-DF2, all of them were too strong. RPBE's error is mostly that of NH₃ and two alkanes, which it binds too weakly or not at all. In rev-vdW-DF2, 7 differences between them of over 0.2 eV (0.61 on average) were 25% off, and 100% had the right sign. So rev-vdW-DF2 missed our pass mark (0.2 eV and 25%, with differences under 50% off and 85% right in sign). Trends between faces are barely tested. No measured case had a halogen, a precursor or a large ligand, or was on Mo or a compound. In all 26 whole reactions that were checked against tabulated enthalpies (of metal halides, carbonyls and RuO₄), all four methods put the way from the gaseous precursor to the film too far uphill, by a mean 1.6 to 1.9 eV a molecule (47% to 57% of the mean size). Their spread doesn't show this error, and how it's shared among the steps is unknown."], "members": [{"member": "Ru(0001)", "note": "Ru(cyclo[C(CHCH3)CHCHCHCHCH])(chd)* has a ring that lies on the slab, and holds its Ru by only one carbon, so it's well on the way to splitting.", "rev-vdW-DF2": -0.4, "r²SCAN+rVV10": -0.41, "optB88-vdW": -0.49, "RPBE": -1.01}, {"member": "Ru(10-11)", "note": "Ru(cyclo[C(CHCH3)CHCHCHCHCH])(chd)* has a ring that lies on the slab, and holds its Ru by only one carbon, so it's well on the way to splitting. Ru(chd)* has a ring that lies on the slab, and holds its Ru by only one carbon, so it's well on the way to splitting.", "rev-vdW-DF2": -0.33, "r²SCAN+rVV10": -0.34, "optB88-vdW": -0.39, "RPBE": -0.52}], "agreement": {"margin": 0.05, "all methods but RPBE": {"on_each_member's_sign": {"agree": 2, "disagree": 0}, "on_each_pair's_order": {"agree": 1, "disagree": 0}}, "all methods": {"on_each_member's_sign": {"agree": 2, "disagree": 0}, "on_each_pair's_order": {"agree": 1, "disagree": 0}}, "r²SCAN+rVV10 against rev-vdW-DF2": {"on_each_member's_sign": {"agree": 2, "disagree": 0}, "on_each_pair's_order": {"agree": 1, "disagree": 0}, "mean_difference": -0.01, "mean_absolute_difference_as_percent_of_the_mean_size": 2.7, "mean_absolute_difference_in_changes_between_members_as_percent_of_their_mean_size": 0.0}, "optB88-vdW against rev-vdW-DF2": {"on_each_member's_sign": {"agree": 2, "disagree": 0}, "on_each_pair's_order": {"agree": 1, "disagree": 0}, "mean_difference": -0.075, "mean_absolute_difference_as_percent_of_the_mean_size": 20.5, "mean_absolute_difference_in_changes_between_members_as_percent_of_their_mean_size": 42.9}, "RPBE against rev-vdW-DF2": {"on_each_member's_sign": {"agree": 2, "disagree": 0}, "on_each_pair's_order": {"agree": 1, "disagree": 0}, "mean_difference": -0.4, "mean_absolute_difference_as_percent_of_the_mean_size": 109.6, "mean_absolute_difference_in_changes_between_members_as_percent_of_their_mean_size": 600.0}}}, {"quantity": "the barrier, as the rise from the reactants to the highest of them, the top and the products, in eV", "methods_and_checks": ["Plane-wave PAW DFT. rev-vdW-DF2 made the structures and vibrations, from starts that learned potentials proposed, and r²SCAN+rVV10, optB88-vdW and RPBE are single points on those structures. optB88-vdW is close kin to rev-vdW-DF2, so their agreement shows little, and RPBE has no dispersion, so it binds large fragments too weakly. A star marks what is adsorbed. Each fragment is alone in its cell on a clean face, where a film that grows is crowded and rough. Energies are electronic, with no zero-point energy unless they say so. Against 15 barriers of small molecules on Ru, Rh, Ir and NiAl, derived from measurements (three are those of functionals that match molecular beams, one of them RPBE), the mean absolute error was 0.41 eV (46% of the mean size) in rev-vdW-DF2, 0.50 (55%) in r²SCAN+rVV10, 0.35 (39%) in optB88-vdW and 0.16 (18%) in RPBE. On average rev-vdW-DF2 put the 7 from the gas 0.56 eV (77%) too low, the 5 splittings on the surface 0.29 eV (31%) too low and the 3 recombinations 0.28 eV (22%) too high. In rev-vdW-DF2, 29 differences between them of over 0.2 eV (0.87 on average) were 58% off, and 86% had the right sign. So rev-vdW-DF2 missed our pass mark (0.2 eV and 25%, with differences under 50% off and 85% right in sign). RPBE met it. Trends between faces are barely tested. No measured case had a halogen, a precursor or a large ligand, or was on Mo or a silicide. In all 26 whole reactions that were checked against tabulated enthalpies (of metal halides, carbonyls and RuO₄), all four methods put the way from the gaseous precursor to the film too far uphill, by a mean 1.6 to 1.9 eV a molecule (47% to 57% of the mean size). Their spread doesn't show this error, and how it's shared among the steps is unknown."], "members": [{"member": "Ru(0001)", "note": "Ru(cyclo[C(CHCH3)CHCHCHCHCH])(chd)* has a ring that lies on the slab, and holds its Ru by only one carbon, so it's well on the way to splitting. ", "rev-vdW-DF2": 0.38, "r²SCAN+rVV10": 0.36, "optB88-vdW": 0.33, "RPBE": 0.35}, {"member": "Ru(10-11)", "note": "On the lowest proposed path DFT found no saddle, and its products relaxed straight back to the reactants. The path may rise further, so the barrier is a lower bound for it. Ru(cyclo[C(CHCH3)CHCHCHCHCH])(chd)* has a ring that lies on the slab, and holds its Ru by only one carbon, so it's well on the way to splitting. Ru(chd)* has a ring that lies on the slab, and holds its Ru by only one carbon, so it's well on the way to splitting.", "rev-vdW-DF2": 0.29, "r²SCAN+rVV10": 0.19, "optB88-vdW": 0.39, "RPBE": 0.49}], "agreement": {"margin": 0.05, "all methods but RPBE": {"on_each_member's_sign": {"agree": 2, "disagree": 0}, "on_each_pair's_order": {"agree": 0, "disagree": 1}}, "all methods": {"on_each_member's_sign": {"agree": 2, "disagree": 0}, "on_each_pair's_order": {"agree": 0, "disagree": 1}}, "r²SCAN+rVV10 against rev-vdW-DF2": {"on_each_member's_sign": {"agree": 2, "disagree": 0}, "on_each_pair's_order": {"agree": 1, "disagree": 0}, "mean_difference": -0.06, "mean_absolute_difference_as_percent_of_the_mean_size": 17.9, "mean_absolute_difference_in_changes_between_members_as_percent_of_their_mean_size": 88.9}, "optB88-vdW against rev-vdW-DF2": {"on_each_member's_sign": {"agree": 2, "disagree": 0}, "on_each_pair's_order": {"agree": 0, "disagree": 1}, "mean_difference": 0.025, "mean_absolute_difference_as_percent_of_the_mean_size": 22.4, "mean_absolute_difference_in_changes_between_members_as_percent_of_their_mean_size": 166.7}, "RPBE against rev-vdW-DF2": {"on_each_member's_sign": {"agree": 2, "disagree": 0}, "on_each_pair's_order": {"agree": 0, "disagree": 1}, "mean_difference": 0.085, "mean_absolute_difference_as_percent_of_the_mean_size": 34.3, "mean_absolute_difference_in_changes_between_members_as_percent_of_their_mean_size": 255.6}}}]}